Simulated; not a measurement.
{"formula": "BaWO4", "space_group": "I4_1/a", "property": "relaxed structure and ground state", "method": {"name": "vdW-DF3-opt2", "program": "VASP 6.6.1", "in_general": "The crystal is relaxed with density functional theory in VASP, a plane-wave PAW code, using vdW-DF3-opt2, a nonlocal van der Waals functional, with spin. DFT starts from a learned potential's guess (PET-MAD or PET-OMat) where that lies near the starting structure, and from the starting structure too where the guess goes far. A few collinear magnetic orders are tried wherever a moment survives, and the relaxation keeps the starting symmetry unless such an order lowers it. All this is at 0 K, for perfectly ordered crystals, without zero-point energy, spin–orbit coupling or a Hubbard U. VASP gives the energies, forces and stresses, and our own optimiser moves the atoms and the cell, with the stress corrected for the finite cutoff."}, "values": {"volume_Å3_per_atom": 16.67, "density_g_per_cm3": 6.39, "formation_energy_eV_per_atom": -2.84, "band_gap_eV": 4.65, "least_direct_gap_eV": 4.68, "magnetic_order": "none"}, "structure": {"origin_choice": 2, "cell": {"a": 5.624, "c": 12.65}, "sites": [["Ba", "4a", 0, 0.25, 0.125], ["W", "4b", 0, 0.25, 0.625], ["O", "16f", 0.1279, 0.0181, 0.7043]], "relaxed_in": "vdW-DF3-opt2", "starting_structure": "a calculated one from the Materials Project", "before_relaxation": {"space_group": "I4_1/a", "origin_choice": 2, "cell": {"a": 5.667, "c": 12.739}, "sites": [["Ba", "4a", 0, 0.25, 0.125], ["W", "4b", 0, 0.25, 0.625], ["O", "16f", 0.1255, 0.0193, 0.7036]]}}, "notes_on_the_results": {"notes": ["Relaxed BaWO₄: space group I4_1/a, 12 atoms in the primitive cell, 16.67 Å³ per atom, 6.39 g/cm³", "Neighbours: Ba has 8 O (4 at 2.73 and 4 at 2.77 Å) [BaO₈ triangular dodecahedron]. W has 4 O at 1.80 Å [WO₄ tetrahedron]. O has 1 W at 1.80 Å and 2 Ba at 2.73 and 2.77 Å. The shortest Ba–W distance is 3.98 Å.", "Formation energy: −2.840 eV per atom, from bcc Ba (space group Im-3m), bcc W (space group Im-3m) and O₂ molecules.", "Magnetism: no moments survive from a start with parallel spins.", "Band gap (vdW-DF3-opt2): 4.65 eV, indirect, from Γ to the zone-boundary point k = (0, 0, 1). The least direct gap is 4.68 eV, at Γ. Here k is in the reciprocal axes of the conventional cell."]}, "run_times": {"this_calculation": ["VASP, vdW-DF3-opt2 single point, 2 runs (12 atoms): 73 s (128 k-points) and 2.1 min (32 k-points, spin-polarised, light settings) on 16 vCPUs.", "The learned potential PET-OMat, finite-difference Hessian to precondition DFT's relaxation (12 atoms): 7 s on 4 vCPUs (AMD EPYC).", "VASP, vdW-DF3-opt2 relaxation (12 atoms, 32 k-points, 4 steps): 3.7 min on 16 vCPUs (Intel Xeon).", "VASP, vdW-DF3-opt2 single point with band energies (12 atoms, 4×4×4 k-mesh, bands at 50 k-points): 2.1 min on 16 vCPUs (AMD EPYC).", "Together these used 2.4 vCPU-hours."]}}